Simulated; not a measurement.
{"formula": "SnSbAsSe", "space_group": "R3m", "property": "dielectric response", "method": {"name": "r²SCAN perturbation theory for the field, and r²SCAN+rVV10 finite displacements for the vibrations, at 0 K", "program": "dft", "known_error": "In our tests against measurements, in r²SCAN, electronic permittivities of main-group and closed-shell compounds were typically 4% too high (65 crystals)."}, "notes": ["In our tests on crystals that have gaps under 1.5 eV and no Pb or Bi, the electronic permittivity was up to 40% off.", "The indices and the reflectance, at normal incidence, hold well below the gap and above the vibrations, and the polarisability is by Clausius and Mossotti's relation. A single permittivity is a mean over directions, and the single index and the reflectance follow from the mean electronic permittivity. The principal indices are listed lowest first, and the birefringence is their spread.", "Tensors have x along a and y in the plane of a and b, and a Born tensor is that of the atom at its site's listed position, with a row for each direction of the field.", "The listed frequencies are harmonic, at Γ and transverse, with each degenerate set given once, and a negative one is imaginary. Stability away from Γ wasn't calculated.", "The values leave out spin–orbit coupling.", "The remaining notes are on the crystal's structure and ground state.", "Without spin–orbit coupling, a narrow gap in r²SCAN+rVV10 of a compound of Sb, Te, Hg or Tl can be too wide as well as too narrow."], "caution": "Some of these results are doubtful; see the notes after them.", "structure": {"cell": {"a": 3.832, "c": 33.414}, "sites": [["Sn", "3a", 0, 0, 0], ["Sb", "3a", 0, 0, 0.4992], ["As", "3a", 0, 0, 0.1212], ["Se", "3a", 0, 0, 0.6198]], "relaxed_in": "r²SCAN+rVV10", "starting_structure": "a calculated one from the Alexandria database"}, "values": {"static_permittivity": null, "electronic_permittivity": 7.75, "ionic_permittivity": null, "refractive_index": 2.78, "principal_refractive_indices": [2.131, 3.059, 3.059], "birefringence": 0.928, "reflectance_below_the_gap": 0.222, "electronic_polarisability_Å3_per_formula_unit": 23.4, "static_permittivity_tensor": null, "electronic_permittivity_tensor": [[9.36, 0, 0], [0, 9.36, 0], [0, 0, 4.54]], "born_charges_e": [{"site": "Sn", "mean": 1.84, "tensor": [[2.41, 0, 0], [0, 2.41, 0], [0, 0, 0.69]]}, {"site": "Sb", "mean": 0.81, "tensor": [[1.12, 0, 0], [0, 1.12, 0], [0, 0, 0.18]]}, {"site": "As", "mean": -0.81, "tensor": [[-1.13, 0, 0], [0, -1.13, 0], [0, 0, -0.15]]}, {"site": "Se", "mean": -1.84, "tensor": [[-2.41, 0, 0], [0, -2.41, 0], [0, 0, -0.72]]}], "infrared_active_frequencies_cm-1": [-17, 36, 155, 203, 232, 255], "permittivity_that_each_adds": null, "other_optical_frequencies_cm-1": [], "highest_polar_longitudinal_frequency_cm-1": 255}, "ground_state": {"method": "r²SCAN+rVV10", "program": "dft", "energy_above_hull_meV_per_atom": 124, "magnetic_order": "none"}, "notes_on_the_results": {"notes": ["The static permittivity is too unsure to count as a result. A polar vibration, at 17i cm⁻¹, is too near zero to tell whether the crystal would distort, since for such a vibration a real frequency under 20 cm⁻¹ can't be told from an imaginary one. From the electrons and the real vibrations alone, the static permittivity would be 11.4 in the plane of a and b and 4.62 along c, with a mean of 9.11.", "The lowest optical vibration's kinetic energy is 31% Sb, 30% Sn, 20% Se and 19% As, and the highest one's 62% As and 38% Sb."]}, "run_times": {"this_property": ["r²SCAN+rVV10 finite-difference Γ-point phonons with their ground state (4 atoms, 98 k-points): 97 s on 16 vCPUs (Intel Xeon).", "r²SCAN DFPT permittivity and Born charges with their ground state (4 atoms, 98 k-points, 768-point k-mesh for the field's response in a reduced basis, 3,360-point k-mesh for the sum of the electric susceptibility): 14 min on 4 vCPUs (Intel Xeon).", "Together these used 83 vCPU-minutes."]}}